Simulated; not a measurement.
{"series": "Responses to fields and strains: Fluorite oxides with 1 Ba on cation sites and 1 anion vacancy, in a cell of 32 formula units, as a (111) film at -3% strain", "what_changes": "the host", "about": "These values are gathered from the members' own records, and the series may have further members that aren't given here. A pair of members is compared in the methods that have both. The methods disagree on it if two put it in opposite orders, each by more than any stated margin, and it's otherwise too close to tell if one is within that margin. Signs are counted likewise. A percentage is null where the mean size is within the margin. Agreement between methods doesn't show that they're right.", "quantities": [{"quantity": "the polar phase's static permittivity normal to the film", "methods_and_checks": ["DFT, for one domain at 0 K, from structures that the learned potential PET-MAD proposed. Each functional has its own relaxations. Against measurements, the static permittivity of stress-free cells in r²SCAN+rVV10 had errors of −31 to +145% (8 values) in HfO2 and its alloys and −11 to +27% (6 values) in ZrO2 and its alloys."], "members": [{"member": "Hf0.5Zr0.5O2", "r²SCAN+rVV10": 24.0, "r²SCAN": 25.0, "PBEsol": 25.5, "LDA": 23.8}, {"member": "HfO2", "r²SCAN+rVV10": 22.2, "r²SCAN": 23.1, "PBEsol": 23.7, "LDA": 22.2}, {"member": "ZrO2", "r²SCAN+rVV10": 26.0, "r²SCAN": 27.2, "PBEsol": 27.5, "LDA": 25.3}], "agreement": {"margin": 0.3, "all methods": {"on_each_member's_sign": {"agree": 3, "disagree": 0}, "on_each_pair's_order": {"agree": 3, "disagree": 0}}, "r²SCAN against r²SCAN+rVV10": {"on_each_member's_sign": {"agree": 3, "disagree": 0}, "on_each_pair's_order": {"agree": 3, "disagree": 0}, "mean_difference": 1.03, "mean_absolute_difference_as_percent_of_the_mean_size": 4.3, "mean_absolute_difference_in_changes_between_members_as_percent_of_their_mean_size": 7.9}, "PBEsol against r²SCAN+rVV10": {"on_each_member's_sign": {"agree": 3, "disagree": 0}, "on_each_pair's_order": {"agree": 3, "disagree": 0}, "mean_difference": 1.5, "mean_absolute_difference_as_percent_of_the_mean_size": 6.2, "mean_absolute_difference_in_changes_between_members_as_percent_of_their_mean_size": 0.0}, "LDA against r²SCAN+rVV10": {"on_each_member's_sign": {"agree": 3, "disagree": 0}, "on_each_pair's_order": {"agree": 3, "disagree": 0}, "mean_difference": -0.3, "mean_absolute_difference_as_percent_of_the_mean_size": 1.2, "mean_absolute_difference_in_changes_between_members_as_percent_of_their_mean_size": 18.4}}}, {"quantity": "the polar phase's e33, in C/m²", "methods_and_checks": ["DFT, for one domain at 0 K, from structures that the learned potential PET-MAD proposed. Each functional has its own relaxations. Signs are for an axis along the polarisation, as counted from the fluorite structure. This quantity wasn't checked against measurements in HfO2 or ZrO2."], "members": [{"member": "Hf0.5Zr0.5O2", "r²SCAN+rVV10": -2.62, "r²SCAN": -2.29, "PBEsol": -2.56, "LDA": -2.99}, {"member": "HfO2", "r²SCAN+rVV10": -2.32, "r²SCAN": -2.03, "PBEsol": -2.26, "LDA": -2.58}, {"member": "ZrO2", "r²SCAN+rVV10": -2.89, "r²SCAN": -2.6, "PBEsol": -2.88, "LDA": -3.26}], "agreement": {"margin": 0.015, "all methods": {"on_each_member's_sign": {"agree": 3, "disagree": 0}, "on_each_pair's_order": {"agree": 3, "disagree": 0}}, "r²SCAN against r²SCAN+rVV10": {"on_each_member's_sign": {"agree": 3, "disagree": 0}, "on_each_pair's_order": {"agree": 3, "disagree": 0}, "mean_difference": 0.303, "mean_absolute_difference_as_percent_of_the_mean_size": 11.6, "mean_absolute_difference_in_changes_between_members_as_percent_of_their_mean_size": 7.0}, "PBEsol against r²SCAN+rVV10": {"on_each_member's_sign": {"agree": 3, "disagree": 0}, "on_each_pair's_order": {"agree": 3, "disagree": 0}, "mean_difference": 0.0433, "mean_absolute_difference_as_percent_of_the_mean_size": 1.7, "mean_absolute_difference_in_changes_between_members_as_percent_of_their_mean_size": 8.8}, "LDA against r²SCAN+rVV10": {"on_each_member's_sign": {"agree": 3, "disagree": 0}, "on_each_pair's_order": {"agree": 3, "disagree": 0}, "mean_difference": -0.333, "mean_absolute_difference_as_percent_of_the_mean_size": 12.8, "mean_absolute_difference_in_changes_between_members_as_percent_of_their_mean_size": 19.3}}}, {"quantity": "the polar phase's d33 with its plane clamped, in pm/V", "methods_and_checks": ["DFT, for one domain at 0 K, from structures that the learned potential PET-MAD proposed. Each functional has its own relaxations. Signs are for an axis along the polarisation, as counted from the fluorite structure. This quantity wasn't checked against measurements in HfO2 or ZrO2."], "members": [{"member": "Hf0.5Zr0.5O2", "r²SCAN+rVV10": -4.7, "r²SCAN": -5.43, "PBEsol": -5.06, "LDA": -4.5}, {"member": "HfO2", "r²SCAN+rVV10": -3.77, "r²SCAN": -4.39, "PBEsol": -4.12, "LDA": -3.51}, {"member": "ZrO2", "r²SCAN+rVV10": -5.2, "r²SCAN": -6.19, "PBEsol": -5.72, "LDA": -4.92}], "agreement": {"margin": 0.05, "all methods": {"on_each_member's_sign": {"agree": 3, "disagree": 0}, "on_each_pair's_order": {"agree": 3, "disagree": 0}}, "r²SCAN against r²SCAN+rVV10": {"on_each_member's_sign": {"agree": 3, "disagree": 0}, "on_each_pair's_order": {"agree": 3, "disagree": 0}, "mean_difference": -0.78, "mean_absolute_difference_as_percent_of_the_mean_size": 17.1, "mean_absolute_difference_in_changes_between_members_as_percent_of_their_mean_size": 25.9}, "PBEsol against r²SCAN+rVV10": {"on_each_member's_sign": {"agree": 3, "disagree": 0}, "on_each_pair's_order": {"agree": 3, "disagree": 0}, "mean_difference": -0.41, "mean_absolute_difference_as_percent_of_the_mean_size": 9.0, "mean_absolute_difference_in_changes_between_members_as_percent_of_their_mean_size": 11.9}, "LDA against r²SCAN+rVV10": {"on_each_member's_sign": {"agree": 3, "disagree": 0}, "on_each_pair's_order": {"agree": 3, "disagree": 0}, "mean_difference": 0.247, "mean_absolute_difference_as_percent_of_the_mean_size": 5.4, "mean_absolute_difference_in_changes_between_members_as_percent_of_their_mean_size": 5.6}}}, {"quantity": "the tetragonal phase's static permittivity normal to the film, with its fourfold axis at about 55° to the film's normal", "methods_and_checks": ["DFT, for one domain at 0 K, from structures that the learned potential PET-MAD proposed. Each functional has its own relaxations. Against measurements, the static permittivity of stress-free cells in r²SCAN+rVV10 had errors of −31 to +145% (8 values) in HfO2 and its alloys and −11 to +27% (6 values) in ZrO2 and its alloys."], "members": [{"member": "Hf0.5Zr0.5O2", "note": "In every method the tetragonal cell has distorted with the cell's own period, and only 4 to 11% of the Hf and Zr that could have eight bonds keep them. That can halve its permittivity.", "r²SCAN+rVV10": 34.5, "r²SCAN": 39.7, "PBEsol": 35.5, "LDA": 30.6}, {"member": "HfO2", "note": "In every method the tetragonal cell has distorted with the cell's own period, and only 26 to 29% of the Hf and Zr that could have eight bonds keep them. That can halve its permittivity.", "r²SCAN+rVV10": 29.1, "r²SCAN": 30.8, "PBEsol": 31.5, "LDA": 28.4}, {"member": "ZrO2", "note": "In every method the tetragonal cell has distorted with the cell's own period, and only 18 to 26% of the Hf and Zr that could have eight bonds keep them. That can halve its permittivity.", "r²SCAN+rVV10": 53.5, "r²SCAN": 47.3, "PBEsol": 45.8, "LDA": 49.9}], "agreement": {"margin": 0.5, "all methods": {"on_each_member's_sign": {"agree": 3, "disagree": 0}, "on_each_pair's_order": {"agree": 3, "disagree": 0}}, "r²SCAN against r²SCAN+rVV10": {"on_each_member's_sign": {"agree": 3, "disagree": 0}, "on_each_pair's_order": {"agree": 3, "disagree": 0}, "mean_difference": 0.233, "mean_absolute_difference_as_percent_of_the_mean_size": 11.2, "mean_absolute_difference_in_changes_between_members_as_percent_of_their_mean_size": 46.7}, "PBEsol against r²SCAN+rVV10": {"on_each_member's_sign": {"agree": 3, "disagree": 0}, "on_each_pair's_order": {"agree": 3, "disagree": 0}, "mean_difference": -1.43, "mean_absolute_difference_as_percent_of_the_mean_size": 9.5, "mean_absolute_difference_in_changes_between_members_as_percent_of_their_mean_size": 41.4}, "LDA against r²SCAN+rVV10": {"on_each_member's_sign": {"agree": 3, "disagree": 0}, "on_each_pair's_order": {"agree": 3, "disagree": 0}, "mean_difference": -2.73, "mean_absolute_difference_as_percent_of_the_mean_size": 7.0, "mean_absolute_difference_in_changes_between_members_as_percent_of_their_mean_size": 13.1}}}]}